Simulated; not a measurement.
{"film": "amorphous Ga₂O₃", "defect": "one added H", "method": "Plane-wave PAW DFT in VASP 6.6.1, with the potentials In_d, Ga_d_GW, Zn, O and H, at 450 eV, in a periodic amorphous cell of about 72 metal atoms, made self-consistent at the one k-point (¼, ¼, ¼). Each run begins with a rough one in PBEsol, which in a charged cell gives a BRMIX warning, as it starts from neutral atoms. Every run is a single point at a structure that r²SCAN relaxed in our DFT code, in a cell that a learned potential had quenched. A defect's structure is a minimum from a search about one site. It needn't be the lowest there, nor its charge the stable one. The cell has one defect for about 100 O, and a uniform background cancels any charge. Its O are matched to the perfect film's by the least movement, which also names any vacant site, and a distance from the defect is from the nearest of that site and its H. r²SCAN and LAK are meta-GGAs, and HSE06 is a screened hybrid. A shift is a core electron's binding energy, as XPS sees it, less its element's mean in the perfect cell. An initial-state shift has no hole, and is that of the depth of r²SCAN's 1s level, for the metals too. A shift with the hole comes from the cost in total energy of taking an electron from one atom's O 1s, In 3d, Ga 2p or Zn 2p shell and out of the cell, while the valence electrons relax, without spin, and the atoms and the other core electrons are held. That cost less the 1s level's depth is set against its mean over eight O, or two atoms of that metal, drawn at random from the perfect cell, and the difference is added to the initial-state shift. A defect's cell is aligned with the perfect one on the levels of the half of the atoms that lie furthest from the defect. The atoms described are any hydroxyl's O, the nearest metal to any H on metal and, where electrons are trapped, the nearby metal or pair of metals whose spheres gain most s electrons in r²SCAN. Beside an H, those must also match the metals that hold the electrons in our DFT code. If that leaves no O or no metal, the most changed one is added, which is that within 4 Å whose 1s level the defect moves most, up or down. In, Ga and Zn count as bonded to O within 2.65, 2.35 and 2.5 Å, and to H within 2.45, 2.2 and 2.25, and H to O within 1.3.", "film's_making": "The film is modelled by 8 cubic, periodic and stoichiometric cells of 180 atoms, with no surface and no hydrogen of their own. A learned potential cooled each from a melt, at 10 K/ps from 1,900 to 700 K, at no pressure. r²SCAN relaxed the cells to zero pressure, though a cube keeps a shear stress of about 1 GPa, and aged them: it put a vacancy (neutral, and +2) or a proton at each O, or a hydride beside each metal atom, relaxed, undid that and relaxed again, and kept any form that was over 0.04 eV lower with no O–O or metal–metal bond. A wider search can still find lower ones. A sputtered or ALD film isn't made so, and its structure may differ.", "known_errors": "An initial-state shift can have the wrong sign beside a defect: in our first 450 or so defects, r²SCAN's hole added 0.4 to 1.0 eV at a hydroxyl, and took 0.3 to 1.0 eV from a metal with trapped electrons, 0.2 ± 0.1 from a hydride's metal and 0.1 ± 0.2 from an O beside a vacancy. Beside a charged defect that was alone, with no free carriers, the shifts would be roughly 0.2 eV higher for each positive charge and lower for each negative one, which can be 100% of them, and that isn't added. The few drawn atoms leave the zero of the shifts with a hole unsure by about 0.04 eV, or 8% of a shift of 0.5 eV. In five defects' cells, a cutoff of 600 eV or four k-points moved r²SCAN's shifts by at most 0.01 eV, or 2% of their mean size. Between gases, such shifts were within about 5% of those of PySCF with all electrons, though each metal had only two or three gases. No larger cell was tried, and no second code has repeated a film.", "lab_check": "Against hydroxyls' measured O 1s shifts in eight crystalline hydroxides and oxyhydroxides, r²SCAN's were 14% (0.16 eV) off on average, mostly too small, which passes our bar of 25%. LAK's and HSE06's were 12% off. In amorphous InGaZnO₄, ZnGa₂O₄ and ZnAl₂O₄, seven separations of O 1s from a metal's line, less the same in that metal's own oxide, were 92% (0.23 eV) off in r²SCAN, which misses that bar, though the sources themselves scatter by 0.1 to 0.3 eV. The shifts of metal–metal bonds in GaSe and InSe had the right sign and were 33% too small, but are too few for a test. No shift at a vacancy or a hydride was checked.", "series": "XPS shifts: added H atoms in amorphous Ga₂O₃", "cell": {"name": "cell 7, site 166", "atoms_with_no_defect": "Ga72 O108", "side_Å": 12.8, "film's_density_g/cm³": 5.26}, "charge": "−1", "hydrogen_is": "H on metal", "atoms_within_4_Å_of_the_defect_or_described_below,_by_their_numbers_in_this_cell,_xyz_in_Å": "H 180: 0.00 0.00 0.00; Ga 16: 0.28 -0.85 -1.38; Ga 42: 1.75 0.95 0.36; O 151: -1.63 1.56 0.43; O 88: 1.86 0.25 -1.42; O 143: 0.61 -2.33 -0.05; Ga 53: 1.03 -1.78 1.69; O 97: -0.64 -1.27 2.27; O 136: 0.72 2.59 -0.24; O 166: 0.95 1.48 2.05; O 155: -0.72 0.81 -2.49; O 102: 2.47 -0.69 1.15; Ga 31: -0.73 2.40 -1.38; Ga 10: -2.86 0.23 0.26; Ga 64: -0.79 2.05 1.96; O 174: -1.38 -1.69 -2.02; O 138: -2.75 -1.64 0.35; O 98: 0.92 -1.84 -2.95; Ga 60: -2.45 -0.23 -2.74; O 134: -3.25 0.89 -1.48; Ga 27: -2.15 -2.60 1.87; O 165: -1.46 1.13 3.40; O 122: 3.29 2.20 0.34", "about_this_form": ["This form came from a search for H on metal, which usually isn't the lowest at this charge: in r²SCAN a hydroxyl beside a metal–metal bond is often lower."], "atoms": [{"line": "O 1s of atom 88", "is": "the most changed O within 4 Å", "neighbours_(and_how_many_O_each_metal_has)": "Ga at 1.83 Å (5 O), Ga at 1.92 Å (5 O), Ga at 1.93 Å (5 O)", "from_the_defect_Å": 2.35, "in_the_perfect_film": "Ga at 1.87 Å (5 O), Ga at 1.90 Å (5 O), Ga at 1.91 Å (5 O)", "moved_from_there_Å": 0.21, "initial-state_shift_in_r²SCAN_eV": -0.68, "of_which_the_change_from_the_perfect_film_eV": -0.81, "shift_with_the_hole_eV": {"r²SCAN": -0.72, "LAK": -0.73, "HSE06": -0.76}}, {"line": "Ga 2p of atom 16", "is": "the nearest metal to an H on metal", "neighbours": "O at 1.93, 1.96, 1.96, 2.01 and 2.23 Å; H at 1.64 Å; nearest metal Ga at 2.90 Å", "from_the_defect_Å": 1.64, "in_the_perfect_film": "O at 1.87, 1.87, 1.91, 2.00 and 2.06 Å; nearest metal Ga at 3.02 Å", "moved_from_there_Å": 0.3, "initial-state_shift_in_r²SCAN_eV": -0.41, "of_which_the_change_from_the_perfect_film_eV": -0.58, "shift_with_the_hole_eV": {"r²SCAN": -0.58, "LAK": -0.55, "HSE06": -0.61}}], "other_atoms_within_4_Å": {"columns": "the atom (and its neighbours), its distance from the defect in Å, its initial-state shift in r²SCAN, and the change in that from the perfect film, in eV", "rows": ["Ga 42 (5 O and 1 H, was 5 O) 2.02 -0.23 -0.35", "O 151 (Ga3) 2.30 -0.43 -0.45", "O 143 (Ga3) 2.41 -0.26 -0.45", "Ga 53 (4 O) 2.66 -0.27 -0.21", "O 97 (Ga3) 2.68 -0.66 -0.03", "O 136 (Ga3) 2.70 -0.45 -0.11", "O 166 (Ga3) 2.70 -0.06 -0.19", "O 155 (Ga4) 2.72 0.23 -0.16", "O 102 (Ga3) 2.81 -0.12 -0.19", "Ga 31 (5 O) 2.87 -0.12 -0.09", "Ga 10 (4 O) 2.89 0.02 -0.06", "Ga 64 (4 O) 2.94 -0.37 -0.23", "O 174 (Ga4) 2.97 0.00 -0.18", "O 138 (Ga3) 3.22 0.12 0.01", "O 98 (Ga3) 3.60 -0.31 -0.21", "Ga 60 (5 O) 3.68 -0.04 -0.09", "O 134 (Ga3) 3.68 0.03 -0.13", "Ga 27 (5 O) 3.86 -0.11 -0.01", "O 165 (Ga3) 3.87 -0.47 -0.04", "O 122 (Ga3) 3.97 0.02 -0.35"]}, "initial-state_shifts_in_r²SCAN_of_the_cell's_108_O": {"mean_change_from_the_perfect_film_of_the_14_within_4_Å_eV": -0.23, "greatest_eV": {"here": 0.93, "at_the_same_sites_in_the_perfect_film": 0.9}, "number_over_+0.8_eV": {"here": 2, "at_the_same_sites_in_the_perfect_film": 2}}, "rough_addition_to_the_shifts_beside_the_defect_if_it_were_alone,_with_no_background_or_free_carriers,_as_a_point_charge_in_the_film's_calculated_static_permittivity_eV": -0.24, "mean_seconds_for_one_hole_on_16_vCPUs,_with_the_last_two_starting_from_r²SCAN's_orbitals": {"the start in PBEsol": 288, "r²SCAN": 366, "LAK": 402, "HSE06": 2972}, "run_times": ["r²SCAN ground state, with core levels and field gradients, in VASP, 2 runs (180 to 181 atoms): 542 to 1,113 s each on 16 vCPUs (AMD EPYC, Intel Xeon).", "single points with a core hole in r²SCAN, then LAK, then HSE06, in VASP, 2 runs (181 atoms): 3,582 to 4,477 s each on 16 vCPUs (AMD EPYC).", "LAK ground state, with core levels and field gradients, in VASP (181 atoms): 997 s on 16 vCPUs (AMD EPYC).", "HSE06 ground state, with core levels and field gradients, in VASP (181 atoms): 4,212 s on 16 vCPUs (AMD EPYC)."]}